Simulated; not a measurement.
{"formula": "K2AgIn3Se6", "space_group": "C2/c", "property": "relaxed structure and ground state", "method": {"name": "PBE+D3", "program": "dft", "in_general": "The crystal is relaxed with density functional theory in a plane-wave PAW code, using PBE+D3, with spin. That is PBE, a GGA functional, with the D3(BJ) correction for dispersion forces. DFT starts from a learned potential's guess (PET-MAD or PET-OMat) where that lies near the starting structure, and from the starting structure too where the guess goes far. A few collinear magnetic orders are tried wherever a moment survives, and the relaxation keeps the starting symmetry unless such an order lowers it. All this is at 0 K, for perfectly ordered crystals, without zero-point energy, spin–orbit coupling or a Hubbard U."}, "structure": {"cell": {"a": 11.663, "b": 11.665, "c": 21.352, "beta": 98.18}, "sites": [["K", "8f", 0.0715, 0.1787, 0.0828], ["K", "8f", 0.1574, 0.4478, 0.4171], ["Ag", "4e", 0, 0.0627, 0.25], ["Ag", "4e", 0, 0.5662, 0.25], ["In", "8f", 0.0357, 0.1848, 0.8897], ["In", "8f", 0.2126, 0.4369, 0.6107], ["In", "8f", 0.2476, 0.1865, 0.75], ["Se", "8f", 0.0416, 0.3381, 0.5373], ["Se", "8f", 0.097, 0.4248, 0.1739], ["Se", "8f", 0.1186, 0.0518, 0.6738], ["Se", "8f", 0.1382, 0.2019, 0.3266], ["Se", "8f", 0.1535, 0.0332, 0.9629], ["Se", "8f", 0.1572, 0.319, 0.8267]], "relaxed_in": "PBE+D3", "starting_structure": "a calculated one from the Materials Project", "before_relaxation": {"space_group": "C2/c", "cell": {"a": 11.748, "b": 11.724, "c": 21.384, "beta": 98.1}, "sites": [["K", "8f", 0.0699, 0.1773, 0.0831], ["K", "8f", 0.1549, 0.4498, 0.4168], ["Ag", "4e", 0, 0.0625, 0.25], ["Ag", "4e", 0, 0.5653, 0.25], ["In", "8f", 0.0351, 0.1862, 0.8886], ["In", "8f", 0.2146, 0.4369, 0.6117], ["In", "8f", 0.2471, 0.186, 0.75], ["Se", "8f", 0.0483, 0.334, 0.5393], ["Se", "8f", 0.1006, 0.4261, 0.1748], ["Se", "8f", 0.1171, 0.0544, 0.6744], ["Se", "8f", 0.1397, 0.201, 0.3254], ["Se", "8f", 0.1564, 0.0385, 0.9609], ["Se", "8f", 0.1556, 0.3175, 0.8257]]}}, "values": {"volume_Å3_per_atom": 29.95, "density_g_per_cm3": 4.64, "formation_energy_eV_per_atom": -0.73, "band_gap_eV": 1.14, "least_direct_gap_eV": 1.14, "magnetic_order": "none"}, "notes_on_the_results": {"notes": ["Relaxed K₂AgIn₃Se₆: space group C2/c, 48 atoms in the primitive cell, 29.95 Å³ per atom, 4.64 g/cm³", "Neighbours: K1 and K2 have 7 Se at 3.29 to 3.64 Å. Ag1 and Ag2 have 4 Se at 2.64 to 2.68 Å [AgSe₄ tetrahedron, angles 104 to 119°]. In1, In2 and In3 have 4 Se at 2.58 to 2.62 Å [InSe₄ tetrahedron, angles 99 to 121°]. Se1 and Se5 have 2 In at 2.62 Å (104° apart) and 3 K at 3.29 to 3.64 Å. Se2, Se3, Se4 and Se6 have 2 In at 2.58 to 2.61 Å, 1 Ag at 2.64 to 2.68 Å and 2 K at 3.32 to 3.47 Å.", "Formation energy: −0.730 eV per atom, from bcc K (space group Im-3m), fcc Ag (space group Fm-3m), fcc In (space group Fm-3m, not its usual form) and trigonal Se (space group P3_121).", "Magnetism: no moments survive from a start with parallel spins.", "Band gap (PBE+D3): 1.14 eV, direct, at Γ."]}, "run_times": {"this_calculation": ["The learned potential PET-MAD, first guess at the structure, which DFT may not use (48 atoms): 10 s on 4 vCPUs (AMD EPYC).", "PBE+D3 single point, 2 runs (48 atoms): 25 s (36 k-points) and 82 s (9 k-points, spin-polarised) on 16 vCPUs.", "PBE+D3 relaxation (48 atoms, 9 k-points, 6 steps): 90 s on 16 vCPUs (Intel Xeon).", "PBE+D3 single point with band energies, 2 runs (48 atoms, 9 k-points): 65 s (bands at 5 k-points) and 2.1 min (bands at 40 k-points) on 16 vCPUs (Intel Xeon).", "s-dftd3, D3 dispersion energies at several volumes (48 atoms): 1 s on 4 vCPUs (Intel Xeon).", "Together these used 1.7 vCPU-hours."]}}